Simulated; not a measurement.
{"film": "amorphous In–Zn oxide (In:Zn = 2:1)", "defect": "one H in an oxygen vacancy", "method": "Plane-wave PAW DFT in VASP 6.6.1, with the potentials In_d, Ga_d_GW, Zn, O and H, at 450 eV, in a periodic amorphous cell of about 72 metal atoms, made self-consistent at the one k-point (¼, ¼, ¼). Each run begins with a rough one in PBEsol, which in a charged cell gives a BRMIX warning, as it starts from neutral atoms. Every run is a single point at a structure that r²SCAN relaxed in our DFT code, in a cell that a learned potential had quenched. A defect's structure is a minimum from a search about one site. It needn't be the lowest there, nor its charge the stable one. The cell has one defect for about 100 O, and a uniform background cancels any charge. Its O are matched to the perfect film's by the least movement, which also names any vacant site, and a distance from the defect is from the nearest of that site and its H. r²SCAN and LAK are meta-GGAs, and HSE06 is a screened hybrid. A quadrupole coupling, as NMR sees it, is C_Q = eQV_zz/h, where V_zz is the largest principal value in size of the electric field gradient at the nucleus, with the atoms at rest and no spin. η is that tensor's asymmetry, from 0 to 1, and near 1 the sign of C_Q means little. Q is 2.85783 for ²H, −25.58 for ¹⁷O, 772 for ¹¹⁵In, 107 for ⁷¹Ga and 122 for ⁶⁷Zn, in mb (Pyykkö, Mol. Phys. 116, 1328, 2018), the last good to 8%. The cores are frozen, so their polarisation is left out. The atoms described are any H, any hydroxyl's O, the nearest metal to any H on metal and, where electrons are trapped, the nearby metal or pair of metals whose spheres gain most s electrons in r²SCAN. Beside an H, those must also match the metals that hold the electrons in our DFT code. If that leaves no O or no metal, the most changed one is added, which is that within 4 Å whose 1s level the defect moves most, up or down. In, Ga and Zn count as bonded to O within 2.65, 2.35 and 2.5 Å, and to H within 2.45, 2.2 and 2.25, and H to O within 1.3.", "film's_making": "The film is modelled by 8 cubic, periodic and stoichiometric cells of 168 atoms, with no surface and no hydrogen of their own. A learned potential cooled each from a melt, at 30 K/ps from 1,900 to 700 K, at no pressure. Most compositions were cooled more slowly, but those like this one then tend to crystallise. r²SCAN relaxed the cells to zero pressure, though a cube keeps a shear stress of about 1 GPa, and aged them: it put a vacancy (neutral, and +2) or a proton at each O, or a hydride beside each metal atom, relaxed, undid that and relaxed again, and kept any form that was over 0.04 eV lower with no O–O or metal–metal bond. A wider search can still find lower ones. A sputtered or ALD film isn't made so, and its structure may differ.", "known_errors": "Against PySCF's r²SCAN with all electrons in 11 small molecules, the gradients at In, Ga and Zn were on average 10 to 12% too small with the usual potentials, and 2 to 4% with semicore ones, which free the next s and p shells. With either they were about 4% too small at O, and 3% too large at H. In four cells of amorphous InGaZnO₄, semicore potentials raised In's by 10%, Ga's by 9% and Zn's by 4%. No value here is corrected for that. In five defects' cells with the usual potentials, a cutoff of 600 eV or four k-points moved an element's in r²SCAN by under 1% on average. No larger cell was tried, and no second code has repeated a film.", "lab_check": "Against seven measured couplings of Zn, Ga and O in crystalline oxides and hydroxides, r²SCAN's median miss was 20%, which misses our bar of 15%, LAK's 20% and HSE06's 18%. r²SCAN's were 20 to 26% too small at three Ga, 43% at the one Zn, and up to 17% too large at three O. With semicore potentials, which we tried afterwards, its median miss was 18%. We found none at In or H, or in a film.", "series": "Quadrupole couplings: single H atoms in oxygen vacancies in amorphous In–Zn oxide (In:Zn = 2:1)", "cell": {"name": "cell 8, site 105", "atoms_with_no_defect": "In48 Zn24 O96", "side_Å": 13.08, "film's_density_g/cm³": 6.48}, "charge": "+1", "hydrogen_is": "H on metal", "metals_about_the_vacant_site_in_the_perfect_film": "In4", "atoms_within_4_Å_of_the_defect_or_described_below,_by_their_numbers_in_this_cell,_xyz_in_Å": "the vacant site: 0.32 0.18 -0.10; H 167: 0.00 0.00 0.00; In 2: 0.09 -1.23 -1.41; In 10: -0.98 1.44 0.98; O 160: 0.87 0.83 2.14; In 42: 2.46 -0.20 1.01; O 142: 2.04 -1.66 -0.59; O 153: 0.30 0.47 -2.66; In 20: 1.26 2.06 -1.64; O 124: 2.77 1.03 -0.60; O 122: -2.11 -1.41 -0.82; O 78: -0.07 2.81 -0.30; O 85: -1.77 -0.19 2.10; In 33: -1.62 -2.18 1.16; O 157: 0.45 -2.03 2.30; O 149: -2.63 1.66 -0.44; O 82: -0.21 -3.21 -0.13; In 18: -0.16 -0.42 3.57; In 3: -3.23 0.21 -1.81; In 45: 1.75 -3.27 0.79; Zn 57: -1.68 3.02 -1.76; O 117: -0.34 -2.43 -3.02", "nuclei": [{"nucleus": "²H of atom 167", "is": "an H on metal", "neighbours_(and_how_many_O_each_metal_has)": "In at 1.87 Å (5 O), In at 1.99 Å (5 O); nearest O at 2.45 and 2.66 Å", "C_Q_MHz": {"r²SCAN": 0.057, "LAK": 0.06, "HSE06": 0.059}, "η": {"r²SCAN": 0.13, "LAK": 0.13, "HSE06": 0.13}}, {"nucleus": "¹⁷O of atom 160", "is": "the most changed O within 4 Å", "neighbours_(and_how_many_O_each_metal_has)": "In at 2.06 Å (5 O), In at 2.17 Å (6 O), In at 2.20 Å (5 O), In at 2.27 Å (5 O)", "from_the_defect_Å": 2.39, "in_the_perfect_film": "In at 2.02 Å (5 O), In at 2.12 Å (6 O), In at 2.24 Å (6 O), In at 2.25 Å (6 O)", "moved_from_there_Å": 0.22, "in_the_perfect_film_in_r²SCAN": {"C_Q_MHz": -1.16, "η": 0.67}, "C_Q_MHz": {"r²SCAN": 2.14, "LAK": 1.95, "HSE06": 2.27}, "η": {"r²SCAN": 0.15, "LAK": 0.25, "HSE06": 0.1}}, {"nucleus": "¹¹⁵In of atom 2", "is": "the nearest metal to an H on metal", "neighbours": "O at 2.06, 2.12, 2.16, 2.29 and 2.38 Å; H at 1.87 Å; nearest metal In at 3.23 Å", "from_the_defect_Å": 1.87, "in_the_perfect_film": "O at 2.04, 2.05, 2.16, 2.16, 2.31 and 2.37 Å; nearest metal Zn at 3.18 Å", "moved_from_there_Å": 0.13, "in_the_perfect_film_in_r²SCAN": {"C_Q_MHz": -297, "η": 0.37}, "C_Q_MHz": {"r²SCAN": -216, "LAK": -217, "HSE06": -223}, "η": {"r²SCAN": 0.43, "LAK": 0.41, "HSE06": 0.45}}], "other_atoms_within_4_Å": {"columns": "the atom (and its neighbours), its distance from the defect in Å, C_Q in MHz in the perfect film in r²SCAN, the same here in r²SCAN, LAK and HSE06, and η here in r²SCAN", "rows": ["In 10 (5 O and 1 H, was 6 O) 1.99 185 -173 -171 -183 0.83", "In 42 (5 O, was 6 O) 2.44 -86 260 257 271 0.35", "O 142 (In4) 2.56 1.63 1.72 1.67 1.80 0.16", "O 153 (In3) 2.58 3.80 4.53 4.06 4.88 0.54", "In 20 (5 O, was 6 O) 2.61 166 -200 -200 -211 0.95", "O 124 (In3Zn) 2.64 3.24 4.93 4.67 5.17 0.31", "O 122 (In3Zn) 2.66 2.54 -2.41 -2.28 -2.56 0.99", "O 78 (In2Zn2) 2.67 -3.50 3.31 3.01 3.49 0.91", "O 85 (In4) 2.75 -2.35 -2.22 -2.18 -2.28 0.76", "In 33 (6 O) 2.95 191 208 206 220 0.17", "O 157 (In4) 3.10 1.89 2.17 2.01 2.30 0.48", "O 149 (In2Zn2) 3.14 -1.97 2.33 2.16 2.46 0.73", "O 82 (In3Zn) 3.22 2.82 2.75 2.60 2.84 0.56", "In 18 (6 O) 3.60 120 -128 -126 -135 0.62", "In 3 (5 O) 3.71 -161 -177 -175 -190 0.41", "In 45 (6 O) 3.79 214 205 203 215 0.88", "Zn 57 (5 O) 3.85 -21.6 18.6 19.0 18.9 0.95", "O 117 (In3Zn) 3.89 3.10 3.45 3.15 3.69 0.30"]}, "run_times": ["r²SCAN ground state, with core levels and field gradients, in VASP, 2 runs (168 atoms): 609 to 753 s each on 16 vCPUs (AMD EPYC).", "LAK ground state, with core levels and field gradients, in VASP (168 atoms): 972 s on 16 vCPUs (Intel Xeon).", "HSE06 ground state, with core levels and field gradients, in VASP (168 atoms): 5,870 s on 16 vCPUs (AMD EPYC)."]}